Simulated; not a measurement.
{"formula": "HgS", "space_group": "P6_3/m", "property": "Seebeck coefficient against doping and temperature", "of": {"carriers": "electrons"}, "method": {"name": "Boltzmann equation at a constant relaxation time, on HSE06's bands with spin–orbit coupling, as our own script fitted them to its levels and r²SCAN's", "program": "The DFT code and BoltzTraP2 26.3.1", "known_error": "In our tests on five undoped semimetals at 300 K, it had the wrong sign in two, and missed the measured coefficients by 8 to 79 μV/K, while it gave another, Fe₂VAl, a false gap of about 1 eV. In later tests with the DFT code on ScAs and WSi₂, whose bands overlap by over 1 eV, it had the right signs, and missed their small coefficients by up to 7 μV/K. In our tests on 16 doped crystals with gaps under 1 eV in r²SCAN, it missed 66 measured coefficients by 20 μV/K in the median, and nine in ten by under 70. Our checks add no k-points between the lines that a note describes, so a value can occasionally be off by several times what they show, above all where many bands cross near an edge, as in a supercell."}, "notes": ["Each mass is that of one parabolic band with as many electrons and the same conductivity or Seebeck coefficient. Those are of the electrons alone, and count the undoped crystal's own among them.", "The values without an axis are for grains of all orientations side by side.", "While one sign of carrier conducts, the coefficient depends on how the relaxation time changes with energy, and not on its length. The second set of values has scattering in proportion to the density of states, which in doped crystals missed measurements by more, nearly always falling short, and sometimes had the wrong sign.", "The highest power factor is sought among the dopings of 10¹⁷ to 10²¹ per cm³ that give the coefficient the carriers' own sign, and leave the Fermi level within 0.5 eV of the gap.", "Doping only moves the Fermi level in the static crystal's bands, which is crude at 10²¹ per cm³. Phonon drag and polarons are left out, and whether the crystal can be so doped or so heated isn't calculated."], "caution": "Some of these results are doubtful; see the notes after them.", "values": {"net_doping_per_cm3": [1e+18, 1e+19, 1e+20, 1e+21], "seebeck_coefficient_microvolt_per_K": {"300 K": [-236, -83, -24, null], "600 K": [-326, -149, -48, null], "900 K": [-348, -198, -71, null]}, "seebeck_coefficient_with_scattering_by_density_of_states_microvolt_per_K": {"300 K": [-188, -47, -5, null], "600 K": [-270, -97, -13, null], "900 K": [-312, -138, -22, null]}, "seebeck_coefficient_by_axis_microvolt_per_K": {"a": {"300 K": [-239, -87, -25, null], "600 K": [-332, -154, -50, null], "900 K": [-374, -204, -74, null]}, "c": {"300 K": [-234, -80, -22, null], "600 K": [-322, -144, -45, null], "900 K": [-322, -192, -68, null]}}, "conductivity_over_relaxation_time_1e18_per_ohm_m_s": {"300 K": [0.22, 1.9, 13, null], "600 K": [0.19, 1.8, 12, null], "900 K": [0.2, 1.7, 12, null]}, "conductivity_over_relaxation_time_by_axis_1e18_per_ohm_m_s": {"a": {"300 K": [0.15, 1.4, 10, null], "600 K": [0.14, 1.3, 10, null], "900 K": [0.14, 1.3, 9.9, null]}, "c": {"300 K": [0.34, 3.0, 18, null], "600 K": [0.3, 2.7, 17, null], "900 K": [0.3, 2.5, 17, null]}}, "undoped_seebeck_coefficient_microvolt_per_K": {"600 K": -256, "900 K": -197}, "undoped_seebeck_coefficient_with_scattering_by_density_of_states_microvolt_per_K": {"600 K": -561, "900 K": -387}, "undoped_seebeck_coefficient_by_axis_microvolt_per_K": {"a": {"600 K": -517, "900 K": -386}, "c": {"600 K": -87, "900 K": -66}}, "undoped_conductivity_over_relaxation_time_1e18_per_ohm_m_s": {"600 K": 0.0048, "900 K": 0.073}, "undoped_conductivity_over_relaxation_time_by_axis_1e18_per_ohm_m_s": {"a": {"600 K": 0.0028, "900 K": 0.045}, "c": {"600 K": 0.0087, "900 K": 0.13}}, "undoped_carriers_of_each_sign_per_cm3": {"600 K": 1.8e+16, "900 K": 3.1e+17}, "fermi_level_above_the_conduction_band_bottom_eV": {"300 K": [0.0, 0.12, 0.44, null], "600 K": [-0.06, 0.09, 0.43, null], "900 K": [-0.15, 0.05, 0.42, null]}, "conductivity_mass_in_electron_masses": {"300 K": [0.13, 0.15, 0.22, null], "600 K": [0.15, 0.16, 0.23, null], "900 K": [0.16, 0.17, 0.23, null]}, "seebeck_mass_in_electron_masses": {"300 K": [0.13, 0.14, 0.17, null], "600 K": [0.14, 0.14, 0.17, null], "900 K": [0.14, 0.15, 0.18, null]}, "highest_power_factor_over_relaxation_time_1e10_W_per_m_K2_s": {"300 K": 1.5, "600 K": 4.0, "900 K": 7.2}, "doping_at_that_power_factor_per_cm3": {"300 K": 4e+18, "600 K": 1e+19, "900 K": 3e+19}, "seebeck_coefficient_at_that_power_factor_microvolt_per_K": {"300 K": -140, "600 K": -137, "900 K": -134}, "gap_of_these_bands_eV": 0.67}, "structure": {"cell": {"a": 10.221, "c": 4.07}, "sites": [["Hg", "6h", 0.0651, 0.3706, 0.25], ["S", "6h", 0.0975, 0.6749, 0.25]], "relaxed_in": "r²SCAN+rVV10", "starting_structure": "a calculated one from the Alexandria database"}, "ground_state": {"method": "r²SCAN+rVV10", "program": "dft", "energy_above_hull_meV_per_atom": 139, "magnetic_order": "none"}, "notes_on_the_results": {"notes": ["The bands are r²SCAN's, corrected by a fit to HSE06's own levels at 36 k-points. Near the edges the fit misses a point that is left out of it by about 7 meV, on average.", "The bands have a gap of 0.67 eV, against a gap of 0.09 eV in r²SCAN with spin–orbit coupling. HSE06 was made self-consistent on a thin k-mesh, which can widen a narrow gap by about 0.05 eV.", "Within 0.3 eV of their bottom, the conduction bands have minima at Γ (one valley).", "The sums count the calculated bands' states within 1.2 eV of the band edges, with BoltzTraP2's limit on the Fermi function's argument (fd._FD_XMAX) set to 60. For the second set, our script finds the mean squared velocity at each energy in bins of 0.005 meV, on up to eight randomly shifted k-meshes.", "BoltzTraP2 interpolated the bands from 439 k-points that symmetry leaves distinct, and misses further points near the edges by about 3 meV. The crystal's lattice planes lie up to 8.9 Å apart, so each k-point near a band edge was put on a line of 16 across the zone, at right angles to those planes. As a check, the sums were repeated with lines of half as many, with other random shifts. That changes the given tables of Seebeck coefficients and conductivities by 1% or less, with a coefficient's size taken as at least 86 μV/K and at most 500.", "The undoped crystal's own electrons and holes change the coefficient by 10 μV/K or more up to 10¹⁸ per cm³ at 900 K, and the second set's often at heavier doping and lower temperature too. Those values hang on the gap, and on giving electrons and holes the same relaxation time.", "The undoped values hang on the gap, and the coefficient above all on the assumption that electrons and holes have the same relaxation time. At 600 K they hold only for a perfect crystal, since a real one's defects can outnumber so few carriers. At 300 K so few carriers cross the gap that they aren't given.", "A null Seebeck coefficient at one doping is where the Fermi level would lie over 0.5 eV beyond the gap, which wasn't calculated.", "The remaining notes are on the crystal's structure and ground state.", "The crystal lies 139 meV per atom above another structure of this formula, a measured one (COD 9012082) in space group P3_221.", "In r²SCAN+rVV10, a gap as narrow as this crystal's is often half the real one, or less."]}, "run_times": {"this_property": ["r²SCAN single point, 2 runs (12 atoms): 8 s (54 k-points) and 18 s (300 k-points) on 4 vCPUs (AMD EPYC).", "r²SCAN single point with band energies (12 atoms, 160 k-points, bands at 109 k-points): 21 s on 16 vCPUs (AMD EPYC).", "r²SCAN single point with band energies (12 atoms, 160 k-points, bands at 4 k-points): 15 s on 4 vCPUs (AMD EPYC).", "r²SCAN+SOC single point with band energies, 5 runs (12 atoms, 160 k-points): from 27 s (bands at 20 k-points) to 73 s (bands at 48 k-points) on 16 vCPUs (Intel Xeon), summing to 3.4 min.", "Gaussian-process model of a hybrid's correction to the bands, 3 runs: 1 s each on 4 vCPUs (AMD EPYC), summing to 3 s.", "HSE06+SOC single point with band energies, 3 runs (12 atoms, 16 k-points, light settings): from 2.3 min (bands at 9 k-points) to 2.8 min (bands at 12 k-points) on 32 vCPUs (Intel Xeon), summing to 7.4 min.", "r²SCAN+SOC single point with band energies, 4 runs (12 atoms, 160 k-points): from 82 s to 2.2 min (both of those: bands at 79 k-points) on 16 vCPUs (Intel Xeon), summing to 6.6 min.", "BoltzTraP2, band interpolation and Boltzmann transport, 2 runs (12 atoms, 7 bands): 16 s (330 irreducible k-points) and 18 s (439 irreducible k-points) on 4 vCPUs (Intel Xeon).", "BoltzTraP2, band interpolation and search for valleys (12 atoms, 7 bands, 128 irreducible k-points): 5 s on 4 vCPUs (Intel Xeon).", "Together these used 6.8 vCPU-hours."]}}